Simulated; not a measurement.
{"formula": "Bi3HfNbO9", "space_group": "P2_1", "property": "refractive index and optical absorption", "method": {"name": "r²SCAN with spin–orbit coupling, by independent particles, with the shift that would give HSE06's gap without the coupling, and without excitons, local fields or phonons", "program": "dft", "known_error": "In our tests it missed 15 measured gaps of compounds of Tl, Pb or Bi by 0.4 eV on average, mostly too low, and eight refractive indices were 4% too high."}, "notes": ["Each transition is smeared by 0.1 eV, which limits how well an onset is placed.", "The onsets share the error of HSE06's gap. In our tests on 35 oxides of early transition metals to which it gave over 4 eV, HSE06's gap was always wider than the measured one, mostly an edge of absorption, by 1.0 eV on average.", "The remaining notes are on the crystal's structure and ground state.", "With spin–orbit coupling a gap in r²SCAN is usually too narrow, so it needn't be nearer the real one than the gap without."], "caution": "The crystal's structure or ground state is in some doubt; see the notes after the results.", "structure": {"cell": {"a": 5.488, "b": 5.557, "c": 13.278, "beta": 101.61}, "sites": [["Bi", "2a", 0.0135, 0, 0.0951], ["Bi", "2a", 0.2584, 0.0148, 0.4967], ["Bi", "2a", 0.4268, 0.9664, 0.8997], ["Hf", "2a", 0.3324, 0.5739, 0.6716], ["Nb", "2a", 0.1615, 0.5738, 0.3249], ["O", "2a", 0.0204, 0.81, 0.6258], ["O", "2a", 0.026, 0.5704, 0.1879], ["O", "2a", 0.0901, 0.2983, 0.6263], ["O", "2a", 0.2282, 0.7738, 0.9984], ["O", "2a", 0.2607, 0.2703, 1.0006], ["O", "2a", 0.3367, 0.6005, 0.8203], ["O", "2a", 0.3361, 0.616, 0.503], ["O", "2a", 0.3509, 0.8874, 0.3324], ["O", "2a", 0.4673, 0.3996, 0.3312]], "relaxed_in": "r²SCAN", "starting_structure": "a guess, made by putting other elements into another crystal's structure, and relaxing or resizing it with learned potentials"}, "values": {"refractive_index_at_long_wavelengths": 2.33, "electronic_permittivity": 5.42, "refractive_index_at_589_nm": 2.42, "refractive_index_at_589_nm_by_polarisation": {"perpendicular to the ab plane": 2.38, "along b": 2.42, "along a": 2.44}, "birefringence_at_long_wavelengths": 0.053, "birefringence_at_589_nm": 0.061, "abbe_number": 21, "onset_of_direct_absorption_at_1_per_μm_eV": 3.94, "onset_above_band_gap_eV": 0.27, "onset_of_direct_absorption_at_10_per_μm_eV": 4.4, "direct_absorption_at_589_nm_per_μm": 0, "efficiency_of_an_ideal_solar_cell_0.5_μm_thick_by_direct_absorption_percent": 0.1}, "ground_state": {"method": "r²SCAN", "program": "dft", "energy_above_hull_meV_per_atom": 2, "magnetic_order": "none"}, "notes_on_the_results": {"notes": ["Every transition is moved up by 0.76 eV, which without the coupling would make the least direct gap 4.31 eV, as in HSE06. The coupling narrows r²SCAN's least direct gap by 0.50 eV, to 3.06 eV, which the shift makes 3.82 eV. It narrows r²SCAN's band gap by 0.46 eV, and the same change turns the 4.13 eV in HSE06 into 3.67 eV.", "Some polarisation reaches 1 per μm at 3.84 eV, and at 4.07 eV all of them do, a spread of 0.23 eV. The first polarisation lies along c and the last nearly perpendicular to the bc plane, 89° apart.", "Up to 11 eV, the mean ε₂, smoothed by 0.1 eV, has a peak of 8.0 at 5.7 eV.", "Without the coupling, by the same functional and shift, absorption would reach 1 per μm at 4.32 eV, which is 0.19 eV above its band gap of 4.13 eV; the spread between polarisations would be 0.10 eV; the index at 589 nm would be 2.36; the Abbe number would be 24.3; a film's efficiency would be 0.0%.", "The remaining notes are on the crystal's structure and ground state.", "The ground state's band edges weren't searched for again with spin–orbit coupling, so its gap with that may be too wide.", "Without spin–orbit coupling, a wide gap in r²SCAN of an oxide of Bi is typically within about 10% of the measured edge of absorption."]}, "run_times": {"this_property": ["r²SCAN single point (28 atoms, 30 k-points): 27 s on 4 vCPUs (AMD EPYC).", "HSE06 single point with band energies (28 atoms, 18 k-points, bands at 8 k-points): 48 s on 16 vCPUs (AMD EPYC).", "r²SCAN+SOC single point with band energies (28 atoms, 30 k-points, with a search for the band edges over many further k-points): 52 s on 16 vCPUs (AMD EPYC).", "r²SCAN+SOC single point with independent-particle optics (28 atoms, 60 k-points, 480-point k-mesh for the optics, 486 bands): 16 min on 16 vCPUs (AMD EPYC).", "r²SCAN single point with independent-particle optics (28 atoms, 60 k-points, 480-point k-mesh for the optics, 243 bands): 3.3 min on 16 vCPUs (AMD EPYC).", "r²SCAN single point with independent-particle optics (28 atoms, 40 k-points, 20-point k-mesh for the optics, 243 bands, k·p interpolation between the k-points): 2.7 min on 4 vCPUs (AMD EPYC).", "Together these used 5.8 vCPU-hours."]}}